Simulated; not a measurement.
{"formula": "MoO2F", "space_group": "Cm", "property": "magnetic moments under pressure", "method": {"name": "r²SCAN+U (U = 2.7 eV on Mo), from cells of slightly less and more volume with the shape and atoms relaxed, at 0 K", "program": "dft", "known_error": "In our tests of r²SCAN on three strongly magnetic metals, the net moment's fall with pressure was within 12% of the measured one in two of them, but three times too small in YFe₂, and in 29 crystals whose d ln m/d ln V was 1 or more, another meta-GGA found no magnetic order in half, and typically differed by a factor of two in the rest."}, "notes": ["The remaining notes are on the crystal's structure and ground state.", "r²SCAN+U can choose the wrong magnetic order, or give one to a crystal that really has none.", "With a U, an order of the d orbitals can distort a crystal far more than it really does."], "caution": "Some of these results are doubtful; see the notes after them.", "structure": {"cell": {"a": 7.854, "b": 7.507, "c": 5.557, "beta": 134.85}, "sites": [["Mo", "2a", 0, 0, 0], ["Mo", "2a", 0.4994, 0, 0.9425], ["O", "2a", 0.2462, 0, 0.4909], ["O", "2a", 0.7399, 0, 0.9691], ["O", "4b", 0.4997, 0.25, 0.9775], ["F", "2a", 0.2679, 0, 0.0083], ["F", "2a", 0.7511, 0, 0.4737]], "relaxed_in": "r²SCAN+U (U = 2.7 eV on Mo)", "starting_structure": "a calculated one from the Alexandria database"}, "values": {"log_moment_slope_with_log_volume": null, "hydrostatic_bulk_modulus_GPa": null}, "ground_state": {"method": "r²SCAN+U", "program": "dft", "energy_above_hull_meV_per_atom": 0, "magnetic_order": "antiferromagnetic"}, "notes_on_the_results": {"notes": ["Under pressure the structure rearranges, with atoms moving by up to 0.20 Å, so the numbers that follow may be far off, and don't count as results. With 2% less and more volume (steps of 0.02 in ln V), and the shape and atoms relaxed, in the same magnetic order, the pressure changes by +1.10 and −3.06 GPa, which is a bulk modulus of 104 GPa. Each 1% of volume changes a by 0.47%, b by 0.14% and c by 0.49%, and the angles too. The integral of the spin density's size, which is 0.30 μB per atom, changes by −0.05% when squeezed and by +2.34% when stretched. Those make no single slope, as where the spin state changes. The squeezed side alone gives a d ln m/d ln V of 0.03 and the stretched side 1.17, and neither counts as a result.", "Its elastic constants didn't settle whether the structure is mechanically stable, and these results are for it with its symmetry kept.", "The remaining notes are on the crystal's structure and ground state.", "The crystal's relaxation began in space group Ima2 with 8 atoms in the primitive cell, and didn't keep that symmetry.", "Against the structure on which the magnetic orders were first compared, the lowest one's relaxation shifts atoms by up to 0.11 Å.", "The crystal comes out as a metal with its U, which suits insulators: a U favours moments, and an order of charges or orbitals that would open a gap can be missed."]}, "run_times": {"this_property": ["r²SCAN+U relaxation in a fixed cell, 9 runs (16 atoms, 405 k-points, spin-polarised): from 2.4 min (6 steps) to 4.8 min (11 steps) on 16 vCPUs (Intel Xeon), summing to 28 min."]}}